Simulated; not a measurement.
{"formula": "Sr3PtZn2", "space_group": "Pnma", "property": "Bader charges", "method": {"name": "r²SCAN, with Bader's analysis of the density", "program": "our DFT code", "known_error": "In our tests on over 100 crystals, our DFT code's and VASP's mean charges of an element differed by 0.01 e in the median, and by about 0.3 e at most, in perchlorates, where our DFT code's match a calculation with all the electrons."}, "notes": ["Sites are numbered by element in the order of the structure's list, and are given only where an element's atoms differ by 0.05 e or more.", "A Bader charge is not an oxidation state: in a salt it's usually smaller, and in an alloy it also counts how the atoms share the space.", "Our own script averages the atoms' charges, and gives any maximum of the density on a bond between two like atoms of a non-metal or metalloid to those atoms.", "Electrons between the atoms, as in an electride, count as an atom's unless the density has a maximum there.", "The values leave out spin–orbit coupling."], "structure": {"cell": {"a": 12.718, "b": 4.44, "c": 12.998}, "sites": [["Sr", "4c", 0.0591, 0.25, 0.1268], ["Sr", "4c", 0.2167, 0.25, 0.7958], ["Sr", "4c", 0.3872, 0.25, 0.0509], ["Pt", "4c", 0.1234, 0.25, 0.3679], ["Zn", "4c", 0.2906, 0.25, 0.4844], ["Zn", "4c", 0.4681, 0.25, 0.8141]], "relaxed_in": "r²SCAN", "starting_structure": "a calculated one from the Alexandria database"}, "values": {"mean_charges_e": {"Sr": 1.25, "Pt": -1.77, "Zn": -0.98}, "charges_of_unlike_sites_e": {"Zn1": -1.26, "Zn2": -0.71}, "mean_basin_volumes_Å3": {"Sr": 24.1, "Pt": 35.4, "Zn": 37.9}}, "ground_state": {"method": "r²SCAN", "program": "our DFT code", "energy_above_hull_meV_per_atom": 7, "magnetic_order": "none"}, "run_times": {"this_property": ["Our DFT code, r²SCAN single point with Bader charges (24 atoms, 126 k-points, spin-polarised): 7.6 min on 16 vCPUs (Intel Xeon)."]}}